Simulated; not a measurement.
{"title": "MeOH breaking the Si–O back bond of (*O)₂SiF₂, on amorphous SiO₂ with 4.1 OH per nm² (after 1 HF), at site 1", "sort": "cleavage of a back bond", "process": "chemical etching, by neutral molecules or atoms in a vacuum, with no ions, light or solvent", "equation": "(*O)₂SiF₂ + MeOH(g) → (*O)SiF₂(OCH₃) + *OH", "notation": "A star marks an atom that is bound to the rest of the solid, a dot a dangling bond, and (g) one molecule or atom in the gas.", "surface": "amorphous SiO₂ with 4.1 OH per nm². On the reacting Si atom, F took the place of OH. The surface had already been through (*O)₃SiF + HF(g) → (*O)₂SiF₂ + *OH. Each earlier step gave the lowest such product that a search found, whatever its barrier. The values are those of this slab's site 1 alone, and a glass's other sites can differ widely, even with the same formula.", "molecules": ["MeOH, methanol"], "series": [{"series": "A molecule breaks one of a surface atom's bonds (the proton's relay: none; the surface: amorphous SiO₂ with 4.1 OH per nm²; the site: 1; the bond: to *O (a back bond); the atom's end groups: F₂; the atom's bonds to the solid: 2; the earlier steps: 1 × HF)", "what_changes": "the etchant", "here": "MeOH"}, {"series": "A molecule breaks one of a surface atom's bonds (the etchant: MeOH; the proton's relay: none; the atom's end groups: F₂; the atom's bonds to the solid: 2; the earlier steps: 1 × HF; the kind of bond: one to the solid)", "what_changes": "the surface and its site", "here": "amorphous SiO₂ with 4.1 OH per nm²; site 1; (*O)₂SiF₂; bond to *O (a back bond)"}, {"series": "A molecule breaks one of a surface atom's bonds (the etchant: MeOH; the proton's relay: none; the surface: amorphous SiO₂ with 4.1 OH per nm²; the site: 1; the atom's end groups at first: F; the kind of bond: one to the solid; the earlier steps' gas: HF)", "what_changes": "the number of earlier steps on that atom", "here": "1, (*O)₂SiF₂, bond to *O (a back bond)"}], "method": {"slab": "The slab was cut from a glass that the learned potential PET-MAD-S 1.6 quenched from the melt, and that r²SCAN+rVV10 relaxed to zero stress. Its lower part is held, and the cut bonds there are capped with H or OH. That potential chose which silanols to condense, and annealed the top, and r²SCAN+rVV10 then chose among several forms. For this record DFT relaxed all but the 34 held atoms of the slab's 102 (Si₂₉H₁₂O₅₉F₂), in a periodic cell of 12.05 by 12.04 Å at 91° (1.45 nm²) that is 27.5 Å high. The cell's sides and the held atoms' places were set beforehand, with our DFT code, another plane-wave PAW code.", "dft": "Plane-wave PAW DFT in VASP 6.6.1, with a cutoff of 500 eV, the Γ point alone, Gaussian smearing of 0.01 eV and a dipole correction. Each gas is one molecule in a box, at the same cutoff. The PAW datasets are VASP's C_GW_new, F_GW_new, H_GW, O_GW_new and Si, whose projectors are applied in real space on slabs. Structures were converged on r²SCAN+rVV10's own forces, to 0.03 eV/Å unless a doubt says otherwise, by our optimiser, in which a learned potential only chooses the next point. Each energy is then a single point from a fresh start, with its total moment held at a whole number. Where a closed shell on a slab had orbitals that polarise easily, or a narrow gap, a start with opposed moments was tried too, and a triplet if that won, if the gap was narrow or, in r²SCAN+rVV10, if one atom had filled and empty levels close together. A molecule with a small gap was tried at other total moments. Other methods began from r²SCAN+rVV10's moments, and on a slab kept an open shell's total. The lowest state is given, and that search can miss a lower one. The values in HSE06-D3(BJ), rev-vdW-DF2 and RPBE are such single points on r²SCAN+rVV10's structures, and not those methods' own minima or saddles. RPBE has no dispersion term, so can put a state that dispersion binds, as it does a large adsorbed molecule, far too high. Short launches in RPBE start each run, seed its spins, and print the charges of r²SCAN+rVV10's orbitals, which they then hold still. Their energies and forces, of which VASP can warn, aren't used. HSE06's exact exchange is on VASP's coarser grid (PRECFOCK = Fast), which by an estimate puts about 1% of such cases off by 0.02 to 0.05 eV, or over 10% of a small value.", "search": "Paths were searched with the potential PET-MAD (PET-MAD-S 1.6, learned from r²SCAN without spin), with D3(BJ) added. From 2 choices of reacting atoms it relaxed 179 poses with the bonds half made, tried to climb from 26 of them to saddles, and drove the bonds from 16 other starts, and found 41 paths, repeats included. 4 of the lowest paths were then tried in DFT. The record gives one that runs downhill from the gas if there is one, and otherwise the lowest, preferring those without side reactions. Each saddle has a negative curvature in DFT, and was followed down on both sides. A lower path, or another reaction altogether, may exist. Any barrier between the gas and the path's start wasn't searched for in DFT. Beside those counts, a second search from 40 new starts, with another learned potential, offered DFT one further path. The path that is given came from it. The lowest product was also sought by a second search, from new starts.", "clusters": "A value “on a cluster” is the slab's in HSE06-D3(BJ), plus the named method's less HSE06-D3(BJ)'s on CH8F2O3Si2, which is cut from each structure around the reacting atoms, with H on its 4 cut bonds. A gas is its own cluster. Those runs are PySCF's, all-electron and scalar-relativistic (X2C), with density fitting and no counterpoise correction. The functionals are in x2c-TZVPPall with added diffuse functions, and the VV10 and rVV10 terms are evaluated on densities that were converged without them. CCSD(T) is on restricted Hartree–Fock orbitals in x2c-TZVPPall, with a frozen core, and without the empty natural orbitals that MP2 and HSE06 hardly fill. MP2 adds those orbitals and the step to x2c-QZVPPall with diffuse functions, without extrapolating. Whatever the cluster leaves out, such as most of a molecule's binding by dispersion, stays the hybrid's. As a test of the cut, the change from r²SCAN+rVV10 to HSE06-D3(BJ) in the barrier differs by 0.02 eV between cluster and slab, or 2% of that value. In six steps of deposition, ωB97M-V's values on a cluster lay a mean 0.07 eV (6%) from its values on the whole slab in our DFT code, mostly binding more, and 0.19 eV (25%) for one adsorption.", "zero_point_terms": "They are harmonic, from the vibrations of 12 atoms at and around the reacting bonds, with all the others held. DFT's are from central differences of 0.03 Å, which soften the turning of an X–H, so that a free H₂'s or HF's reads up to about 200i cm⁻¹. "}, "known_errors": ["Where 17 saddles from the same search were set against experiments, mostly for small molecules on silicon and metals, r²SCAN+rVV10's energy from the gas was off by 0.38 eV on average (70% of their mean size), and too low in 16. Against seven measured activation energies of eliminations from silanes, halodisilanes and germanes in the gas, r²SCAN+rVV10 with zero-point terms was off by 0.18 eV on average (8%), and missed our mark on the changes between like reactions (0.28 eV off, or about 100% of their mean size). On those molecules ωB97M-V (7%) and CCSD(T) (5%) met our marks. The highest step of one atom's removal didn't predict the measured activation energies of eight whole etches of Si and SiO₂, and missed our mark. Three of those, all by halogens or their atoms, had a stage for which no path to a stable product was found, and the other five were off by 0.8 eV on average (about 80%). These checks, and any counts of repeated searches, are from calculations in our DFT code, another code. The quickest 26 of 28 steps that were searched afresh in both codes had the same sort of outcome, though in one a search found only a part of the path. Their r²SCAN+rVV10 barriers and other energies differed by a mean 0.018 eV (under 2%), and by at most 0.05 eV but for two reaction energies (0.13 and 0.28 eV), whose searches probably found different products. The other 2 weren't compared.", "In a random 44 steps with a whole barrier, a harder search from another seed moved that by a mean 0.04 eV (3%), and lowered no highest saddle by over 0.05 eV, but in two it found only a barrier 0.3 or 0.5 eV (5 or 48%) higher. Of eight with a partial or stray path, it lowered one by 1.05 eV (75% of those barriers' mean). Of 11 with no barrier, it gave a saddle in one. ", "Energies are electronic ones, extrapolated to no smearing, with no zero-point, thermal or entropy terms and no spin–orbit coupling. They hold for this slab and coverage, and the slab's size wasn't varied for this case.", "A surface that earlier steps prepared may not be in its lowest form. "], "doubts": ["This is one patch of 1.5 nm² of one glass, whose sites differ from each other and from other patches'. It has strained small rings, and hollows about 5 Å deep.", "Some of these results are doubtful; see the notes after them."], "reacting_bonds": {"mechanism_searched": "The reacting Si atom gains OCH₃, and the O atom from which it parts gains H.", "site_and_mechanism": "directly", "bonds_to_form": ["Si74–O104", "O77–H108"], "bonds_to_break": ["O104–H108", "Si74–O77"]}, "outcome": "One saddle was found on the path.", "values": [{"quantity": "barrier", "definition": "The energy of the saddle less that of the adsorbed complex. The path itself starts 0.63 eV above the latter, and no barrier between those two was calculated.", "eV": {"r²SCAN+rVV10": 1.48, "CCSD(T) on a cluster": 1.73, "HSE06-D3(BJ)": 1.6, "rev-vdW-DF2": 1.49, "RPBE": 1.7, "ωB97M-V on a cluster": 1.64}, "agreement": "The slab's 3 methods with dispersion span 0.12 eV, or 8% of r²SCAN+rVV10's value.", "zero_point_term_to_add_eV": {"r²SCAN+rVV10": -0.11}}, {"quantity": "saddle's energy from the gas", "definition": "The energy of the saddle less that of the reactants apart. It's negative where the saddle lies below the gas's level.", "eV": {"r²SCAN+rVV10": 0.63, "CCSD(T) on a cluster": 0.89, "HSE06-D3(BJ)": 0.77, "rev-vdW-DF2": 0.65, "RPBE": 1.32, "ωB97M-V on a cluster": 0.8}, "agreement": "The slab's 3 methods with dispersion agree on the sign, and span 0.14 eV, or 22% of r²SCAN+rVV10's value. RPBE, without dispersion, has the same sign as r²SCAN+rVV10.", "zero_point_term_to_add_eV": {"r²SCAN+rVV10": -0.05}}, {"quantity": "reverse barrier", "definition": "The energy of the saddle less that of the path's end.", "eV": {"r²SCAN+rVV10": 1.04, "CCSD(T) on a cluster": 1.23, "HSE06-D3(BJ)": 1.1, "rev-vdW-DF2": 1.03, "RPBE": 1.36, "ωB97M-V on a cluster": 1.17}, "agreement": "The slab's 3 methods with dispersion span 0.07 eV, or 7% of r²SCAN+rVV10's value.", "zero_point_term_to_add_eV": {"r²SCAN+rVV10": -0.1}}, {"quantity": "adsorption energy", "definition": "The energy of the adsorbed complex less that of the reactants apart. It's negative where the gas binds, before it reacts. Only places near the reacting sites were searched.", "eV": {"r²SCAN+rVV10": -0.86, "CCSD(T) on a cluster": -0.84, "HSE06-D3(BJ)": -0.83, "rev-vdW-DF2": -0.85, "RPBE": -0.38, "ωB97M-V on a cluster": -0.84}, "agreement": "The slab's 3 methods with dispersion agree on the sign, and span 0.03 eV, or 3% of r²SCAN+rVV10's value. RPBE, without dispersion, has the same sign as r²SCAN+rVV10.", "zero_point_term_to_add_eV": {"r²SCAN+rVV10": 0.06}}, {"quantity": "reaction energy", "definition": "The energy of the path's end less that of the reactants apart. It's negative where the step releases energy. The product is the minimum in which this path ends, and may not be the lowest.", "eV": {"r²SCAN+rVV10": -0.41, "CCSD(T) on a cluster": -0.33, "HSE06-D3(BJ)": -0.33, "rev-vdW-DF2": -0.39, "RPBE": -0.04, "ωB97M-V on a cluster": -0.37}, "agreement": "The slab's 3 methods with dispersion agree on the sign, and span 0.08 eV, or 20% of r²SCAN+rVV10's value. RPBE, without dispersion, has the same sign as r²SCAN+rVV10.", "zero_point_term_to_add_eV": {"r²SCAN+rVV10": 0.05}}], "rate_constants": {"about": "log₁₀ of rates in s⁻¹ over one saddle at one site, by harmonic transition-state theory. Each takes its method's energies, and r²SCAN+rVV10's quantum vibrations of the atoms that the zero-point terms cover, with those under 50 cm⁻¹ raised to that. The spread is that of the methods with dispersion. It isn't the whole error, since tunnelling, other paths, anharmonic motion and the other atoms' entropy are left out. None is given where a barrier is too low for the theory, or from a molecule that the method binds by under 3kT. They haven't been checked against measurements, and aren't rates of growth or etching.", "tables": [{"of": "From the gas over the saddle. It's for a free site and an ideal gas at 1 Torr, and holds while adsorbed molecules mostly desorb again. None is given where they would mostly fill the site.", "rates": [{"celsius": 250, "log10_per_second": {"r²SCAN+rVV10": -4.4, "CCSD(T) on a cluster": -6.9, "HSE06-D3(BJ)": -5.7, "rev-vdW-DF2": -4.6, "RPBE": -11.1, "ωB97M-V on a cluster": -6.0}, "spread_in_decades": 2.5}, {"celsius": 600, "log10_per_second": {"r²SCAN+rVV10": -1.9, "CCSD(T) on a cluster": -3.4, "HSE06-D3(BJ)": -2.7, "rev-vdW-DF2": -2.0, "RPBE": -5.9, "ωB97M-V on a cluster": -2.9}, "spread_in_decades": 1.5}]}, {"of": "From the adsorbed complex over the saddle. The molecule can desorb instead, so this doesn't rank gases by how readily they react.", "rates": [{"celsius": 25, "log10_per_second": {"r²SCAN+rVV10": -11.3, "CCSD(T) on a cluster": -15.5, "HSE06-D3(BJ)": -13.3, "rev-vdW-DF2": -11.5, "RPBE": -15.0, "ωB97M-V on a cluster": -13.9}, "spread_in_decades": 4.2}, {"celsius": 250, "log10_per_second": {"r²SCAN+rVV10": -1.4, "CCSD(T) on a cluster": -3.8, "HSE06-D3(BJ)": -2.5, "rev-vdW-DF2": -1.5, "RPBE": -3.5, "ωB97M-V on a cluster": -2.9}, "spread_in_decades": 2.4}, {"celsius": 600, "log10_per_second": {"r²SCAN+rVV10": 3.9, "CCSD(T) on a cluster": 2.5, "HSE06-D3(BJ)": 3.2, "rev-vdW-DF2": 3.8, "RPBE": 2.6, "ωB97M-V on a cluster": 3.0}, "spread_in_decades": 1.4}]}, {"of": "Backwards from the path's end over the saddle.", "rates": [{"celsius": 25, "log10_per_second": {"r²SCAN+rVV10": -3.5, "CCSD(T) on a cluster": -6.7, "HSE06-D3(BJ)": -4.6, "rev-vdW-DF2": -3.4, "RPBE": -8.9, "ωB97M-V on a cluster": -5.7}, "spread_in_decades": 3.3}, {"celsius": 250, "log10_per_second": {"r²SCAN+rVV10": 3.4, "CCSD(T) on a cluster": 1.5, "HSE06-D3(BJ)": 2.7, "rev-vdW-DF2": 3.4, "RPBE": 0.3, "ωB97M-V on a cluster": 2.1}, "spread_in_decades": 1.9}, {"celsius": 600, "log10_per_second": {"r²SCAN+rVV10": 7.0, "CCSD(T) on a cluster": 5.9, "HSE06-D3(BJ)": 6.6, "rev-vdW-DF2": 7.0, "RPBE": 5.2, "ωB97M-V on a cluster": 6.2}, "spread_in_decades": 1.1}]}]}, "notes": ["A separate search over sites and conformers found no product of this equation alone that lies more than 0.05 eV below this path's."], "states": {"about": "All of these are r²SCAN+rVV10's, unless a key names another method. An atom's number is its place in the cell, and a bonded neighbour is any atom within about 1.3 times the sum of the covalent radii, which at a saddle can be a mere contact. Energies count from the surface before the step, with any arriving gas far away. An imaginary wavenumber is from DFT's curvature along a direction that the optimiser's model gave, so its size is roughly a lower limit. Stiff vibrations are the harmonic ones above 1300 cm⁻¹, of the atoms around the reacting bonds alone. A slab's gap and edges are those of the whole thin slab at its k-points, surface states and underside included, so they aren't the material's own. Where a molecule has no bound empty level, its LUMO is a state of its box. The dipole is the whole cell's, and is positive where its positive end is on top. Bader's charges are from VASP's smooth valence density, in basins that critic2 found, and in tests lay up to 0.23 e from those of our DFT code (about 6% of Si's, and 10% of H's). ", "in_order": [{"state": "the surface before the step", "is": "a minimum", "lengths_Å": {"Si74–O77": 1.61}, "bonded_neighbours_Å": {"Si74": "F100 1.57, F101 1.58, O78 1.59, O77 1.61", "O77": "Si74 1.61, Si69 1.62"}, "bader_charges_e": {"Si74": 3.27, "O77": -1.62}, "gap_eV": {"r²SCAN+rVV10": 6.33, "HSE06-D3(BJ)": 7.41}, "band_edges_from_the_vacuum_eV": {"r²SCAN+rVV10": {"highest_filled": -8.03, "lowest_empty": -1.7}, "HSE06-D3(BJ)": {"highest_filled": -8.98, "lowest_empty": -1.57}}, "dipole_e_Å": -0.29, "angles_deg": {"Si74–O77–Si69": 132}}, {"state": "the arriving gas", "is": "a molecule of CH₄O", "lengths_Å": {"O104–H108": 0.96}, "stiff_vibrations_per_cm": [1369, 1464, 1487, 1501, 2985, 3039, 3116, 3801], "bonded_neighbours_Å": {"O104": "H108 0.96, C103 1.42", "H108": "O104 0.96"}, "bader_charges_e": {"O104": -1.17, "H108": 0.61}, "homo_lumo_gap_eV": {"r²SCAN+rVV10": 6.37, "HSE06-D3(BJ)": 7.04}}, {"state": "the adsorbed complex", "is": "a minimum off the path, the lowest that was found with the gas whole, which may lie at another site", "energy_eV": -0.86, "lengths_Å": {"O104–H108": 0.97, "O104–H99": 1.78, "O104–H93": 1.85}, "stiff_vibrations_per_cm": [1393, 1464, 1485, 1495, 3025, 3103, 3148, 3616], "bonded_neighbours_Å": {"H93": "O92 0.98", "H99": "O98 0.98", "O104": "H108 0.97, C103 1.44", "H108": "O104 0.97"}, "bader_charges_e": {"H93": 0.69, "H99": 0.69, "O104": -1.22, "H108": 0.66, "sum over the atoms from the gas": 0.04}, "gap_eV": {"r²SCAN+rVV10": 6.28, "HSE06-D3(BJ)": 7.4}, "dipole_e_Å": -0.52}, {"state": "the path's start", "is": "a minimum", "energy_eV": -0.22, "lengths_Å": {"Si74–O104": 2.04, "O77–H108": 2.26, "O104–H108": 0.96, "Si74–O77": 1.63}}, {"state": "the saddle", "is": "a saddle", "energy_eV": 0.63, "lengths_Å": {"Si74–O104": 1.75, "O77–H108": 1.17, "O104–H108": 1.24, "Si74–O77": 1.86}, "angles_deg": {"H108–O104–Si74": 83, "O77–Si74–O104": 72, "O104–H108–O77": 123, "Si74–O77–H108": 80}, "imaginary_wavenumber_per_cm": 960, "stiff_vibrations_per_cm": [1466, 1485, 1488, 2018, 3034, 3122, 3145], "bonded_neighbours_Å": {"Si74": "F100 1.59, F101 1.63, O78 1.65, O104 1.75, O77 1.86", "O77": "H108 1.17, Si69 1.63, Si74 1.86", "O104": "H108 1.24, C103 1.43, Si74 1.75", "H108": "O77 1.17, O104 1.24"}, "bader_charges_e": {"Si74": 3.27, "O77": -1.55, "O104": -1.34, "H108": 0.67, "sum over the atoms from the gas": -0.04}, "gap_eV": {"r²SCAN+rVV10": 6.33, "HSE06-D3(BJ)": 7.4}, "dipole_e_Å": -0.18}, {"state": "the path's end", "is": "a minimum", "energy_eV": -0.41, "lengths_Å": {"Si74–O104": 1.61, "O77–H108": 0.97, "O104–H108": 3.15, "Si74–O77": 3.1}, "stiff_vibrations_per_cm": [1474, 1491, 1500, 3031, 3117, 3139, 3532], "bonded_neighbours_Å": {"Si74": "F100 1.57, F101 1.58, O78 1.60, O104 1.61", "O77": "H108 0.97, Si69 1.61", "O104": "C103 1.45, Si74 1.61", "H108": "O77 0.97"}, "bader_charges_e": {"Si74": 3.26, "O77": -1.5, "O104": -1.39, "H108": 0.69, "sum over the atoms from the gas": -0.08}, "gap_eV": {"r²SCAN+rVV10": 6.38, "HSE06-D3(BJ)": 7.45}, "dipole_e_Å": -0.21}]}, "structures": {"about": "Positions in Å of the reacting groups and the atoms that hold them, with the vacuum along +z. The minima and saddles are r²SCAN+rVV10's. The slab is periodic in its plane, so two bonded atoms may be printed a cell apart.", "the path's start": "Si69 6.33 -0.97 14.39; Si74 8.02 0.96 15.95; O77 6.79 0.46 15.01; O78 9.21 -0.06 15.37; F100 7.97 0.51 17.47; F101 8.88 2.31 15.76; C103 6.63 3.15 17.64; O104 6.61 2.34 16.45; H105 6.27 2.57 18.50; H106 7.66 3.44 17.79; H107 6.03 4.04 17.47; H108 5.72 2.03 16.23", "the saddle": "Si69 6.32 -1.02 14.40; Si74 8.08 1.05 16.20; O77 6.76 0.40 15.06; O78 9.18 0.16 15.34; F100 7.71 0.22 17.50; F101 9.15 2.14 16.75; C103 6.46 3.25 17.03; O104 6.86 2.28 16.05; H105 5.76 2.79 17.73; H106 7.34 3.60 17.56; H107 5.99 4.09 16.51; H108 6.27 1.42 15.38", "the path's end": "Si69 6.26 -0.79 14.40; Si74 8.96 0.91 16.97; O77 6.63 0.69 14.94; O78 9.52 0.29 15.60; F100 7.93 -0.09 17.61; F101 10.19 0.99 17.97; C103 7.06 2.70 17.47; O104 8.31 2.38 16.83; H105 6.29 1.99 17.16; H106 7.17 2.68 18.56; H107 6.78 3.70 17.15; H108 6.57 1.47 14.37"}, "notes_on_the_results": {"doubts": ["The path's start lies 0.63 eV above the adsorbed complex. No path up to it was converged, so a higher saddle may lie there."]}, "run_times": ["search for the lowest product with the learned potential PET-MAD and D3(BJ), 2 runs (102 to 108 atoms): 700 to 857 s each on 16 vCPUs (AMD EPYC).", "relaxations with the learned potential PET-MAD and D3(BJ) (102 atoms): 377 s on 8 vCPUs (AMD EPYC).", "search for the step's paths with the learned potential PET-MAD and D3(BJ) (108 atoms): 5,311 s on 16 vCPUs (AMD EPYC).", "starts for a second search with the learned potential PET-MAD and D3(BJ) (108 atoms): 344 s on 8 vCPUs (AMD EPYC).", "searches for saddles and their ends with a learned potential, and not DFT (108 atoms): 45 s on one shared H100.", "single points on a second search's paths with the learned potential PET-MAD and D3(BJ) (108 atoms): 99 s on 4 vCPUs (AMD EPYC).", "first guesses at the step's saddles with the learned potential PET-MAD and D3(BJ) (108 atoms): 541 s on 16 vCPUs (AMD EPYC).", "relaxations with a learned potential, and not DFT (108 atoms): 43 s on one shared H100.", "checks of the proposed structures with the learned potential PET-MAD and D3(BJ) (108 atoms): 24 s on 8 vCPUs (Intel Xeon).", "single points of a molecule or a capped cluster in HSE06-D3(BJ), ωB97M-V, r²SCAN+rVV10, in a triple-zeta basis, in PySCF, 5 runs (6 to 16 atoms): 30 to 128 s each on 8 vCPUs (AMD EPYC, Intel Xeon).", "CCSD(T) of a molecule or a capped cluster in a triple-zeta basis, with MP2 in a quadruple-zeta one, in PySCF, 2 runs (6 to 10 atoms): 15 to 140 s each on 8 vCPUs (AMD EPYC).", "CCSD(T) of a molecule or a capped cluster in a triple-zeta basis, with MP2 in a quadruple-zeta one, in PySCF, 3 runs (16 atoms): 354 to 407 s each on 16 vCPUs (AMD EPYC, Intel Xeon)."]}